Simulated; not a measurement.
{"formula": "FeVTe4", "space_group": "Pmn2_1", "property": "band gap", "method": {"name": "HSE06, without phonons or spin–orbit coupling", "program": "dft", "known_error": "In our tests HSE06 left no gap in two magnets that are measured to have one of about 1 eV or more."}, "notes": ["The calculation keeps the crystal's symmetry, so it could miss a gap that needs orbitals or charges to order, or atoms to pair.", "The remaining notes are on the crystal's structure and ground state.", "r²SCAN+rVV10 can give a metal moments that are too large, or that the real one lacks, and can choose the wrong order."], "structure": {"cell": {"a": 3.658, "b": 12.541, "c": 13.038}, "sites": [["Fe", "2a", 0, 0.0384, 0], ["Fe", "2a", 0, 0.2604, 0.4899], ["V", "2a", 0, 0.5436, 0.003], ["V", "2a", 0, 0.7646, 0.494], ["Te", "2a", 0, 0.0705, 0.3941], ["Te", "2a", 0, 0.175, 0.8542], ["Te", "2a", 0, 0.3487, 0.1073], ["Te", "2a", 0, 0.3933, 0.6405], ["Te", "2a", 0, 0.5694, 0.392], ["Te", "2a", 0, 0.6857, 0.8558], ["Te", "2a", 0, 0.8479, 0.0929], ["Te", "2a", 0, 0.9125, 0.6378]], "relaxed_in": "r²SCAN+rVV10", "starting_structure": "a guess, made by putting other elements into a known structure and scaling its cell"}, "values": {"band_gap_eV": 0.0}, "ground_state": {"method": "r²SCAN+rVV10", "program": "dft", "energy_above_hull_meV_per_atom": 71, "band_gap_eV": 0.0, "band_gap_with_spin_orbit_eV": 0.0, "magnetic_order": "ferrimagnetic"}, "notes_on_the_results": {"notes": ["Neither spin has a gap at the Fermi level in HSE06."]}, "run_times": {"this_property": ["HSE06 single point with band energies, 2 runs (24 atoms, 24 k-points, bands at 11 k-points, spin-polarised): 4.8 to 5.0 min each on 32 vCPUs (Intel Xeon).", "PBEsol+U single point, 7 runs (24 atoms, 4 k-points, spin-polarised): 21 to 50 s each on 4 vCPUs, summing to 4.1 min.", "PBEsol+U search for the lowest filling of the orbitals (24 atoms, 4 k-points, spin-polarised, light settings): 6.1 min on 4 vCPUs (AMD EPYC).", "PBEsol+U single point (24 atoms, 4 k-points, spin-polarised): 1.7 min on 4 vCPUs (AMD EPYC).", "Together these used 6.0 vCPU-hours."]}}